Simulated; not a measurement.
{"subject": "A step of wet etching: the Zn–O bond of Zn(OH)(H₂O)₂–OZn(OH)(H₂O)₂, attacked in water by HF with H₃O⁺, with 3 further water molecules", "context": "The cluster is a free molecule that stands for one site of an oxide of In, Ga, Zn or Sn, such as IGZO or ITO, with no lattice to hold it. A metal starts with at most four neighbours here, fewer than it has in many solids, and so may react far more easily than its film. Its levels include its uptake of water, which is taken to be fast, so they aren't like for like with a nonmetal's. It can take up only the case's own few waters, which it shares with any second metal, so it may still have too few. The etchant is met in acidified HF. Clusters and etchants are crossed systematically, so this needn't be a workable etch, and one step's rate isn't a film's etch rate.", "cluster_smiles": "[OH][Zn](<-[OH2])(<-[OH2])[O:2][Zn:1]([OH])(<-[OH2])<-[OH2]", "etchant_smiles": "[FH:3].[OH3+]", "numbered_atoms": "1 is the centre, 2 leaves it, and 3 or an atom like it attacks. Protons on N, O, S and halogens are free to move, so the names are of the starting forms.", "total_charge": 1, "method": {"search": "A learned potential (OrbMol-v2), with a correction for the solvent that we fitted to DFT, searched at random for the complexes, intermediates and saddles, with protons passing directly or by way of the other molecules. It kept only paths on which the named etchant breaks the named bond, though a water may bind the centre too, and which leave the cluster's other bonds whole. So an attack by another of the molecules, on another bond or on a capping group may be faster. It also left out structures with a further bridge to a metal, which can be much lower. Most of that search ran on a quicker network that we taught to copy the potential, which then refined the lowest. A second search tried more of the waters on each metal, and other ways of sharing them and their protons, at the minima and saddles of the likelier paths, and a third did so again at those that then seemed to decide the barrier. DFT converged those that seemed clearly lower, and ωB97M-V chose among them. B3LYP-D4 binds each of a metal's ligands about 10 kJ/mol more weakly than ωB97M-V. That, and its liking for H₃O⁺, were then allowed for in choosing those forms, the paths and the side wells. All structures are closed shells, so no path by way of radicals, or of the solid's own electrons and holes, was searched.", "structures_and_vibrations": "B3LYP-D4 in PySCF, in a C-PCM continuum of water with SMD's radii (but at least 2 Å for metals), then converged the lowest candidates, followed each saddle downhill to both its ends by relaxations in short steps, and gave the vibrations, by differences of its forces. Its basis is def2-SVP on H to F, and def2-TZVP on heavier atoms without the main groups' f functions, with diffuse functions on N, chalcogens and halogens. Every structure, vibration and energy here is from DFT or beyond. ", "energies": "Final energies are single points by PySCF, in the def2-TZVPD basis with density fitting, in SMD's continuum of water at 25 °C, with SMD18's radii for Br and I and at least 2 Å for each metal. Elements past Kr have def2's scalar-relativistic core potentials, and there is no other relativity, no spin–orbit coupling and no counterpoise correction. The second continuum is C-PCM, with 1.2 times the van der Waals radii (1.32 Å for H, and at least 2.4 Å for metals) and no surface tensions. The values in a vacuum are on the same structures. There most ions with two or more negative charges don't bind their last electrons, which only the basis holds in. CCSD(T) is a composite estimate of its basis limit in a vacuum, with ωB97M-V's solvation energy added: Hartree–Fock in quadruple zeta, MP2's correlation extrapolated from triple and quadruple zeta (both by PySCF), and Psi4's DLPNO-CCSD(T) less its local MP2 in triple zeta, with its normal cut-offs, but for a tight one on pairs and looser ones on triples. The bases are jun-cc-pV(n+d)Z for H, B to F and Al to Cl, cc-pwCVnZ for the d block, and aug-cc-pwCVnZ less its highest diffuse shell for the heavier p block, with core potentials from Cu on. The d block's outer cores and the heavier p block's d shells are correlated, and other cores are frozen. On 14 small reactions of ours, the local approximation was 0.014 eV (0.6% of their mean size) from canonical CCSD(T) on average, and at most 0.04 eV (3%), and bound every complex a little too weakly.", "charges_and_bond_orders": "Charges, Wiberg's bond orders (both in intrinsic atomic orbitals) and frontier levels are ωB97M-V's in SMD. Atoms are numbered by their lines in that point's own structure, and angles are in degrees.", "free_energies": "A free energy adds to each method's energy the zero-point and thermal terms of a rigid rotor and harmonic oscillator, with Grimme's free-rotor entropy for soft modes, at 1 mol/L. Each state is the lowest arrangement that was found for it, with no symmetry number or entropy of conformers, so values are for one bond. Changes of conformer and of hydrogen bonds, the moves of protons away from an intermediate's centre or within the reactants' and products' complexes, and a metal's uptake of water are all taken to be fast.", "barriers_and_rates": "The barrier is the largest rise in free energy along the path, from the separate reactants, their complex, or any intermediate that is reached before that rise's top. B3LYP-D4, with estimated thermal terms, judges which minima off the path are so reached. But where such a minimum seemed deep enough to raise the barrier, and its way in lay within about 30 kJ/mol of that top, ωB97M-V at 25 °C settles it for all methods. Every method's barrier is along the path that is lowest by ωB97M-V, which needn't be its own lowest. Rates are Eyring's, with no tunnelling or recrossing. The continuum is that of pure water at 25 °C at every temperature, which is a rough stand-in for a hot or concentrated bath, and its own entropy is counted in the energy. Bringing molecules together costs a gas's entropy here, so a barrier from the separate reactants probably grows too fast with temperature, by roughly 15 kJ/mol in 100 K, and these rates give no reliable activation energy."}, "known_errors": "These calculations missed their check against measurements, in every method. On 31 measured rates of molecules in water, ωB97M-V's barriers are 13 kJ/mol (17%) off on average, which is over a hundredfold in rate. It orders 49 of 53 clearly different pairs of molecules' rates rightly, but its differences are about as far off as the measured ones are large. Against 19 etch rates of Si, Ge and their compounds, each taken as one site's barrier, it's 27 kJ/mol (30%) off, and orders only 16 of 21 clear pairs rightly, so it doesn't predict selectivities. Its 22 activation energies are 30 kJ/mol (51%) too low on average. No molecule tested an oxidation, fluoride's attack on Si, or any bond of Si or Ge but Si–O, and nothing tested HfO₂, ZrO₂, a low-k film or any III–V compound but AlN. For metals, ωB97M-V's barriers are 15 kJ/mol (29%) too low on average for eight exchanges on dissolved Al and Ga. Against nine etch rates of metals' oxides they are 44 (54%) too low, and order only 8 of 14 clear pairs rightly. In our own tests, three new searches in place of the one, with an earlier and less thorough way of following them up, moved 102 barriers by 4 kJ/mol (6%) on average, 13 of them by over 10, and by at most 26. Converging and vibrating the structures again in a triple-zeta basis on every atom moved 21 smaller cases' barriers by 1.2 kJ/mol (1.4%) on average, and by at most 4. The forces leave out the grid's response. Adding it, on a finer grid, moved 34 structures' free energies by 0.3 kJ/mol on average (0.4% of a typical barrier), and by at most 3.", "separate_reactants": {"about": "The zero of every level is the cluster alone at 1 mol/L, and the etchant together with its waters at 1 mol/L, each in the continuum. That leaves out the coming together of HF and H₃O⁺ from a dilute bath, whose free energy is +21 kJ/mol by ωB97M-V at 1 mol/L, from three waters round each. The cluster's form has OH(Zn) and OH(Zn)(Zn) in place of the named form's O(Zn)(Zn) and OH₂(Zn), since none was found that is clearly lower by ωB97M-V. Its metal has taken up no more water there, so the other levels include any that it then binds.", "cluster": {"centre": "Zn6", "centre's_charge": 1.54, "centre's_neighbours": [{"atoms": "Zn6–O5", "group": "OH(Zn), which leaves", "length_ang": 2.0, "bond_order": 0.16, "charge": -1.17, "hydrogen_bonds_accepted": 0}, {"atoms": "Zn6–O7", "group": "OH", "length_ang": 1.952, "bond_order": 0.21, "charge": -1.08, "hydrogen_bonds_accepted": 1, "angle_from_the_leaving_atom": 105}, {"atoms": "Zn6–O8", "group": "OH₂", "length_ang": 2.078, "bond_order": 0.12, "charge": -0.81, "hydrogen_bonds_accepted": 0, "angle_from_the_leaving_atom": 111}, {"atoms": "Zn6–O9", "group": "OH", "length_ang": 1.949, "bond_order": 0.21, "charge": -1.08, "hydrogen_bonds_accepted": 1, "angle_from_the_leaving_atom": 101}], "highest_filled_eV": -10.229, "lowest_empty_eV": 0.43, "imaginary_modes_counted_as_real_per_cm": ["68i"]}, "etchant_with_its_waters": {"molecules": "HF + H₃O⁺ + 3 H₂O", "highest_filled_eV": -12.274, "imaginary_modes_counted_as_real_per_cm": ["30i"]}}, "mechanism": "binding first: the metal takes a new group, beside its waters or in place of one, and the bond breaks afterwards", "lowest_path_found": [{"point": "the reactants' complex", "molecules": "Zn₂H₁₈O₁₀²⁺ + F⁻ + H₂O", "free_energy_at_25_C_kJ_per_mol": {"ωB97M-V": -110.4, "PBE0-D3(BJ)": -89.0, "r²SCAN-D4": -100.1, "LC-ωPBE-D3(BJ)": -91.6, "ωB97M-V in C-PCM": -133.8}, "energy_without_thermal_terms_by_ωB97M-V_kJ_per_mol": -185.6, "centre": "Zn6", "centre's_charge": 1.55, "centre's_neighbours": [{"atoms": "Zn6–O5", "group": "OH(Zn), which leaves", "length_ang": 2.026, "bond_order": 0.17, "charge": -1.15, "hydrogen_bonds_accepted": 0}, {"atoms": "Zn6–O3", "group": "OH₂", "length_ang": 2.2, "bond_order": 0.09, "charge": -0.8, "hydrogen_bonds_accepted": 0, "angle_from_the_leaving_atom": 174}, {"atoms": "Zn6–O7", "group": "OH₂", "length_ang": 2.136, "bond_order": 0.11, "charge": -0.83, "hydrogen_bonds_accepted": 0, "angle_from_the_leaving_atom": 94}, {"atoms": "Zn6–O8", "group": "OH₂", "length_ang": 2.176, "bond_order": 0.1, "charge": -0.84, "hydrogen_bonds_accepted": 0, "angle_from_the_leaving_atom": 94}, {"atoms": "Zn6–O9", "group": "OH₂", "length_ang": 2.129, "bond_order": 0.12, "charge": -0.87, "hydrogen_bonds_accepted": 0, "angle_from_the_leaving_atom": 99}, {"atoms": "Zn6–O14", "group": "OH₂", "length_ang": 2.197, "bond_order": 0.09, "charge": -0.8, "hydrogen_bonds_accepted": 0, "angle_from_the_leaving_atom": 91}]}, {"point": "saddle 1", "what": "Between the two ends of its descents, Zn6–F10 forms.", "unstable_mode_per_cm": "101i", "that_mode_mostly_changes": ["Zn6–F10"], "free_energy_at_25_C_kJ_per_mol": {"ωB97M-V": -99.4, "PBE0-D3(BJ)": -78.2, "r²SCAN-D4": -91.4, "LC-ωPBE-D3(BJ)": -80.8, "ωB97M-V in C-PCM": -117.1}, "energy_without_thermal_terms_by_ωB97M-V_kJ_per_mol": -184.4, "centre": "Zn6", "centre's_charge": 1.55, "centre's_neighbours": [{"atoms": "Zn6–O5", "group": "OH(Zn), which leaves", "length_ang": 1.971, "bond_order": 0.18, "charge": -1.07, "hydrogen_bonds_accepted": 1}, {"atoms": "Zn6–O7", "group": "OH", "length_ang": 1.931, "bond_order": 0.23, "charge": -1.09, "hydrogen_bonds_accepted": 1, "angle_from_the_leaving_atom": 114}, {"atoms": "Zn6–O8", "group": "OH₂", "length_ang": 2.135, "bond_order": 0.11, "charge": -0.82, "hydrogen_bonds_accepted": 0, "angle_from_the_leaving_atom": 95}, {"atoms": "Zn6–F10", "group": "F", "length_ang": 2.49, "bond_order": 0.04, "charge": -0.72, "hydrogen_bonds_accepted": 3, "angle_from_the_leaving_atom": 85}, {"atoms": "Zn6–O12", "group": "OH₂", "length_ang": 2.059, "bond_order": 0.14, "charge": -0.82, "hydrogen_bonds_accepted": 0, "angle_from_the_leaving_atom": 120}]}, {"point": "intermediate 1", "what": "an intermediate with the bond whole, and a new group other than water on the metal", "molecules": "Zn₂H₁₄O₈F⁺ + 3 H₂O", "free_energy_at_25_C_kJ_per_mol": {"ωB97M-V": -114.6, "PBE0-D3(BJ)": -97.8, "r²SCAN-D4": -104.9, "LC-ωPBE-D3(BJ)": -97.5, "ωB97M-V in C-PCM": -137.8}, "energy_without_thermal_terms_by_ωB97M-V_kJ_per_mol": -198.0, "centre": "Zn6", "centre's_charge": 1.56, "centre's_neighbours": [{"atoms": "Zn6–O5", "group": "OH(Zn), which leaves", "length_ang": 1.981, "bond_order": 0.17, "charge": -1.1, "hydrogen_bonds_accepted": 1}, {"atoms": "Zn6–O7", "group": "OH", "length_ang": 1.949, "bond_order": 0.21, "charge": -1.03, "hydrogen_bonds_accepted": 2, "angle_from_the_leaving_atom": 105}, {"atoms": "Zn6–O9", "group": "OH₂", "length_ang": 2.074, "bond_order": 0.13, "charge": -0.83, "hydrogen_bonds_accepted": 0, "angle_from_the_leaving_atom": 100}, {"atoms": "Zn6–F10", "group": "F", "length_ang": 1.926, "bond_order": 0.17, "charge": -0.8, "hydrogen_bonds_accepted": 1, "angle_from_the_leaving_atom": 113}]}, {"point": "saddle 2", "what": "Between the two ends of its descents, Zn6–O5 breaks.", "unstable_mode_per_cm": "99i", "that_mode_mostly_changes": ["O5–Zn6"], "free_energy_at_25_C_kJ_per_mol": {"ωB97M-V": -80.8, "PBE0-D3(BJ)": -60.4, "r²SCAN-D4": -72.5, "LC-ωPBE-D3(BJ)": -60.6, "ωB97M-V in C-PCM": -103.1}, "energy_without_thermal_terms_by_ωB97M-V_kJ_per_mol": -160.5, "centre": "Zn6", "centre's_charge": 1.57, "centre's_neighbours": [{"atoms": "Zn6–O5", "group": "OH(Zn), which leaves", "length_ang": 2.607, "bond_order": 0.04, "charge": -1.02, "hydrogen_bonds_accepted": 2}, {"atoms": "Zn6–O1", "group": "OH₂", "length_ang": 2.118, "bond_order": 0.11, "charge": -0.81, "hydrogen_bonds_accepted": 0, "angle_from_the_leaving_atom": 158}, {"atoms": "Zn6–O7", "group": "OH", "length_ang": 1.926, "bond_order": 0.23, "charge": -1.04, "hydrogen_bonds_accepted": 2, "angle_from_the_leaving_atom": 91}, {"atoms": "Zn6–O9", "group": "OH₂", "length_ang": 2.07, "bond_order": 0.13, "charge": -0.84, "hydrogen_bonds_accepted": 0, "angle_from_the_leaving_atom": 65}, {"atoms": "Zn6–F10", "group": "F", "length_ang": 1.924, "bond_order": 0.17, "charge": -0.8, "hydrogen_bonds_accepted": 1, "angle_from_the_leaving_atom": 84}]}, {"point": "the products' complex", "molecules": "ZnH₁₂O₆²⁺ + ZnH₄O₃F⁻ + 2 H₂O", "free_energy_at_25_C_kJ_per_mol": {"ωB97M-V": -101.3, "PBE0-D3(BJ)": -85.5, "r²SCAN-D4": -91.9, "LC-ωPBE-D3(BJ)": -84.6, "ωB97M-V in C-PCM": -122.8}, "energy_without_thermal_terms_by_ωB97M-V_kJ_per_mol": -176.4, "centre": "Zn6", "centre's_charge": 1.55, "centre's_neighbours": [{"atoms": "Zn6–O5", "group": "OH₂(Zn), which leaves", "length_ang": 3.694, "bond_order": 0, "charge": -0.86, "hydrogen_bonds_accepted": 0}, {"atoms": "Zn6–O7", "group": "OH", "length_ang": 1.931, "bond_order": 0.23, "charge": -1.09, "hydrogen_bonds_accepted": 1}, {"atoms": "Zn6–O8", "group": "OH₂", "length_ang": 2.104, "bond_order": 0.11, "charge": -0.81, "hydrogen_bonds_accepted": 0}, {"atoms": "Zn6–O9", "group": "OH", "length_ang": 1.945, "bond_order": 0.21, "charge": -1.03, "hydrogen_bonds_accepted": 2}, {"atoms": "Zn6–F10", "group": "F", "length_ang": 1.951, "bond_order": 0.14, "charge": -0.8, "hydrogen_bonds_accepted": 1}]}], "barrier": {"at_25_C_kJ_per_mol": {"ωB97M-V": 33.8, "PBE0-D3(BJ)": 37.4, "r²SCAN-D4": 32.5, "LC-ωPBE-D3(BJ)": 36.9, "ωB97M-V in C-PCM": 34.7}, "range_over_the_methods_kJ_per_mol": 4.9, "that_range_as_percent_of_ωB97M-V's_barrier": 15, "by_ωB97M-V_it_runs": "from intermediate 1 to saddle 2", "its_parts_by_ωB97M-V_kJ_per_mol": {"energy_in_a_vacuum": 27.5, "the_continuum": 10.0, "zero_point_energy": -3.1, "thermal_enthalpy": -0.3, "minus_T_times_entropy": -0.3}, "the_same_rise_by_the_structures'_B3LYP-D4_kJ_per_mol": 41.8}, "rates": [{"celsius": 25, "barrier_by_ωB97M-V_kJ_per_mol": 33.8, "log10_of_the_rate_per_second_with_1_mol_per_L_of_etchant_with_its_parts_together": {"ωB97M-V": 6.9, "PBE0-D3(BJ)": 6.2, "r²SCAN-D4": 7.1, "LC-ωPBE-D3(BJ)": 6.3, "ωB97M-V in C-PCM": 6.7}}, {"celsius": 80, "barrier_by_ωB97M-V_kJ_per_mol": 33.9, "log10_of_the_rate_per_second_with_1_mol_per_L_of_etchant_with_its_parts_together": {"ωB97M-V": 7.8, "PBE0-D3(BJ)": 7.3, "r²SCAN-D4": 8.0, "LC-ωPBE-D3(BJ)": 7.4, "ωB97M-V in C-PCM": 7.7}}], "ways_into_side_wells": [{"from": "intermediate 1", "to": "an intermediate with the bond whole, and a new group other than water on the metal", "point": "saddle 3", "what": "Between the two ends of its descents, H27 moves from O11 to O12, H29 moves from O13 to O5 and H31 moves from O12 to O13.", "unstable_mode_per_cm": "933i", "that_mode_mostly_changes": ["O12–H31", "O13–H31"], "free_energy_at_25_C_kJ_per_mol": {"ωB97M-V": -61.7, "PBE0-D3(BJ)": -55.8, "r²SCAN-D4": -66.2, "LC-ωPBE-D3(BJ)": -51.0, "ωB97M-V in C-PCM": -76.8}, "energy_without_thermal_terms_by_ωB97M-V_kJ_per_mol": -137.7, "centre": "Zn6", "centre's_charge": 1.57, "centre's_neighbours": [{"atoms": "Zn6–O5", "group": "OH₂(Zn), which leaves", "length_ang": 2.096, "bond_order": 0.11, "charge": -0.87, "hydrogen_bonds_accepted": 0}, {"atoms": "Zn6–O7", "group": "OH", "length_ang": 1.937, "bond_order": 0.22, "charge": -1.04, "hydrogen_bonds_accepted": 2, "angle_from_the_leaving_atom": 98}, {"atoms": "Zn6–F10", "group": "F", "length_ang": 1.888, "bond_order": 0.2, "charge": -0.87, "hydrogen_bonds_accepted": 0, "angle_from_the_leaving_atom": 111}, {"atoms": "Zn6–O11", "group": "OH₂", "length_ang": 2.031, "bond_order": 0.15, "charge": -0.87, "hydrogen_bonds_accepted": 0, "angle_from_the_leaving_atom": 100}], "other_changing_bonds": [{"atoms": "O5–H29", "length_ang": 1.058, "bond_order": 0.6}, {"atoms": "O11–H27", "length_ang": 1.034, "bond_order": 0.64}, {"atoms": "O12–H27", "length_ang": 1.517, "bond_order": 0.21}, {"atoms": "O12–H31", "length_ang": 1.227, "bond_order": 0.42}, {"atoms": "O13–H29", "length_ang": 1.45, "bond_order": 0.24}, {"atoms": "O13–H31", "length_ang": 1.197, "bond_order": 0.44}], "other_imaginary_modes_counted_as_real_per_cm": ["96i"]}], "net_reaction": {"about": "That bond's reaction with the neutral reagent, between separate molecules in the continuum with no explicit water, each at 1 mol/L but for water, which is pure. The form of [OH][Zn](<-[OH2])(<-[OH2])[O][Zn]([OH])(<-[OH2])<-[OH2] that is used has OH(Zn) and OH(Zn)(Zn) in place of the named form's O(Zn)(Zn) and OH₂(Zn), since none was found that is clearly lower by ωB97M-V. Against eight measured equilibria, ωB97M-V's net reactions are 28 kJ/mol (109%) too favourable for the four in which HF replaces a borate's OH, and 6 (47%) off on average for the rest. Against the NBS tables (Wagman et al., J. Phys. Chem. Ref. Data 11, Suppl. 2, 1982), ωB97M-V in SMD hydrates a lone HF 14 kJ/mol (43%) too weakly, and a water 4 kJ/mol (16%) too strongly, which by itself makes the side with HF too high.", "smiles": "F + [OH][Zn](<-[OH2])(<-[OH2])[O][Zn]([OH])(<-[OH2])<-[OH2] >> [OH][Zn](<-[OH2])(<-[OH2])[F] + [OH][Zn]([OH])(<-[OH2])<-[OH2]", "free_energy_at_25_C_kJ_per_mol": {"ωB97M-V": -2.6, "PBE0-D3(BJ)": 7.8, "r²SCAN-D4": 8.8, "LC-ωPBE-D3(BJ)": 1.1, "CCSD(T)": -6.8, "ωB97M-V in C-PCM": 21.1}, "energy_without_thermal_terms_by_ωB97M-V_kJ_per_mol": 31.6}, "other_saddles_or_held_points": {"about": "These are the structures' own B3LYP-D4 energies, with no thermal terms, above the reactants' complex. None is on the paths above.", "list": [{"between": ["the products' complex", "an intermediate with the bond whole, and a new group other than water on the metal"], "is_a_saddle": true, "energy_kJ_per_mol": 10.3, "changing_bonds_ang": ["O–Zn 2.44"]}]}, "starts_in_the_search": 10827, "series": ["Zn(OH)(H₂O)₂ bound to a metal through O, in which what changes is the group that leaves", "Zn(OH)(H₂O)₂–OZn(OH)(H₂O)₂ with each etchant"], "structures_ang": {"the separate cluster": ["O -0.605 -3.624 -0.699", "Zn -0.295 -1.828 -0.171", "O -1.988 -0.972 0.653", "O 0.930 -1.546 1.468", "O 0.403 -0.329 -1.268", "Zn 0.330 1.320 -0.140", "O -1.556 1.515 0.321", "O 0.944 2.981 -1.228", "O 1.636 0.887 1.240", "H 0.027 -3.891 -1.382", "H -2.810 -1.234 0.212", "H -1.909 0.059 0.555", "H 1.707 -2.126 1.479", "H 1.834 2.918 -1.614", "H -1.686 2.044 1.121", "H -0.098 -0.233 -2.091", "H 0.359 3.230 -1.963", "H 1.492 1.397 2.049", "H 1.285 -0.569 1.457"], "the reactants' complex": ["O -0.433 -2.139 0.760", "Zn -0.919 -0.422 1.590", "O 1.503 0.739 -3.221", "O 0.816 -0.572 3.025", "O -0.084 1.110 0.672", "Zn 0.614 0.834 -1.210", "O 2.442 -0.060 -0.561", "O -1.090 1.816 -2.141", "O -0.305 -1.042 -1.625", "F -2.742 -0.100 -1.847", "O -2.864 -0.135 0.699", "O -1.993 -0.323 3.384", "O 2.107 -2.095 1.150", "O 1.568 2.813 -1.189", "H -0.348 -1.572 -0.771", "H 1.334 -0.122 -3.637", "H 1.111 1.389 -3.826", "H 1.217 0.298 3.175", "H 1.495 -1.091 2.534", "H 2.999 -0.340 -1.304", "H -1.846 1.158 -2.054", "H -1.361 2.601 -1.641", "H -1.255 -0.817 -1.808", "H 1.135 -2.319 0.972", "H -1.060 -2.859 0.914", "H -0.690 1.863 0.660", "H -3.515 -0.803 0.962", "H -2.853 -0.139 -0.310", "H -1.459 -0.113 4.168", "H -2.744 0.293 3.398", "H 2.371 -0.853 0.038", "H 2.609 -2.923 1.136", "H 2.333 2.886 -1.782", "H 1.909 3.043 -0.309"], "saddle 1": ["O 0.533 0.074 -2.358", "Zn -0.958 0.552 -0.936", "O -2.441 1.292 0.433", "O -2.213 -1.091 -1.606", "O -0.152 -0.671 0.524", "Zn 1.815 -0.629 0.645", "O 2.693 -0.008 -0.959", "O 2.056 -2.740 0.426", "O -1.975 1.705 -2.471", "F 1.489 1.615 1.672", "O 0.223 2.281 -0.455", "O 2.745 -0.437 2.471", "O -0.936 1.464 2.669", "O -0.593 -3.070 -0.409", "H 1.440 0.053 -1.877", "H -1.980 1.409 1.309", "H -3.156 0.657 0.594", "H -2.358 -1.110 -2.565", "H -1.779 -1.944 -1.381", "H 3.043 0.889 -0.854", "H 2.771 -2.994 -0.180", "H 1.226 -3.103 0.037", "H -2.509 2.433 -2.115", "H -1.369 2.121 -3.105", "H -0.322 3.057 -0.258", "H -0.557 -0.466 1.380", "H 0.751 2.099 0.379", "H 0.413 -0.811 -2.735", "H 2.386 -0.986 3.187", "H 2.388 0.477 2.601", "H 0.006 1.567 2.362", "H -1.082 2.163 3.322", "H -1.091 -3.656 0.180", "H -0.509 -2.193 0.076"], "intermediate 1": ["O -0.076 2.338 -1.716", "Zn 0.611 0.347 -1.225", "O -1.382 -0.427 -1.330", "O 1.465 -1.578 -0.954", "O 0.580 0.786 0.762", "Zn -1.058 0.381 1.801", "O -1.674 -1.337 1.118", "O 1.975 -0.810 2.502", "O -0.236 0.178 3.694", "F -2.346 1.811 1.753", "O -2.613 2.071 -0.836", "O 0.479 -2.805 1.206", "O 0.700 -0.011 -3.383", "O 2.635 1.116 -1.515", "H -1.029 2.398 -1.446", "H -1.580 -0.891 -0.459", "H -1.989 0.343 -1.328", "H 1.337 -2.146 -1.729", "H 1.112 -2.096 -0.177", "H -2.536 -1.621 1.453", "H 1.614 -1.669 2.196", "H 1.672 -0.192 1.789", "H -0.710 -0.431 4.283", "H 0.643 -0.250 3.495", "H -2.601 2.050 0.159", "H -3.379 2.603 -1.095", "H 0.848 1.709 0.881", "H -0.063 2.509 -2.671", "H 0.321 -3.760 1.178", "H -0.426 -2.355 1.225", "H 0.116 -0.730 -3.675", "H 1.583 -0.251 -3.710", "H 3.288 0.664 -0.957", "H 2.720 2.056 -1.290"], "saddle 2": ["O -2.089 -0.498 3.925", "Zn 0.583 -0.315 -1.326", "O -1.561 -0.651 -1.349", "O 0.728 -2.219 -0.323", "O 0.736 0.677 0.435", "Zn -1.136 -0.094 2.077", "O -1.423 -1.704 1.059", "O 0.209 1.580 -2.339", "O 0.723 0.197 2.939", "F -1.961 1.585 1.629", "O -2.096 2.048 -0.929", "O 3.346 1.266 0.293", "O 0.494 -1.282 -3.292", "O 2.691 -0.327 -1.765", "H -2.017 0.215 4.581", "H -1.724 -1.096 -0.469", "H -1.972 0.237 -1.274", "H -0.050 -2.176 0.316", "H 1.523 -2.266 0.230", "H -2.011 -2.344 1.483", "H -0.617 1.924 -1.918", "H -0.003 1.473 -3.279", "H 1.062 0.401 2.011", "H 1.153 -0.624 3.227", "H -2.070 1.951 0.063", "H -2.851 2.618 -1.132", "H 0.354 1.562 0.340", "H -3.040 -0.687 3.856", "H 2.374 1.094 0.463", "H 3.817 0.842 1.026", "H 1.154 -1.983 -3.417", "H -0.365 -1.715 -3.418", "H 2.904 0.055 -2.631", "H 3.135 0.253 -1.092"], "the products' complex": ["O 1.225 1.435 -2.429", "Zn 1.015 -0.430 -1.377", "O -1.056 -0.128 -1.159", "O 0.820 -2.301 -0.390", "O 1.697 0.534 0.357", "Zn -1.181 -0.661 2.341", "O -2.178 0.992 2.384", "O -1.601 -1.717 4.112", "O -1.421 -1.834 0.809", "F 0.742 -0.408 2.548", "O -1.768 2.181 0.131", "O 3.075 -0.949 -1.817", "O 0.635 -1.351 -3.304", "O 0.726 3.033 -0.302", "H 1.039 2.177 -1.800", "H -1.365 -0.787 -0.469", "H -1.311 0.754 -0.788", "H -0.036 -2.261 0.152", "H 1.535 -2.464 0.244", "H -1.913 1.539 3.138", "H -2.546 -1.888 4.265", "H -1.169 -2.586 4.175", "H -2.142 -2.475 0.889", "H 1.330 0.171 1.216", "H -1.959 1.766 1.047", "H -2.567 2.661 -0.131", "H 1.449 1.485 0.326", "H 0.587 1.535 -3.154", "H 3.698 -0.472 -1.246", "H 3.348 -0.737 -2.724", "H -0.313 -1.368 -3.517", "H 0.918 -2.279 -3.351", "H 0.922 3.955 -0.079", "H -0.234 2.879 -0.096"], "saddle 3": ["O -0.081 1.269 -2.584", "Zn 0.215 1.300 -0.476", "O 0.284 1.165 1.608", "O -1.910 1.242 -0.296", "O 0.394 -0.924 -0.795", "Zn -1.378 -1.848 -1.425", "O -2.139 -0.333 -2.362", "O 0.220 3.447 -0.516", "O 2.920 0.080 1.651", "F -1.007 -3.514 -2.233", "O -2.293 -2.116 0.369", "O -0.861 -1.119 2.224", "O 1.223 -1.938 1.337", "O 2.325 1.319 -0.649", "H -0.299 2.138 -2.954", "H 3.766 -0.086 2.093", "H 1.204 1.002 1.895", "H -2.206 0.789 0.509", "H -2.240 0.684 -1.064", "H -2.872 -0.527 -2.962", "H -0.672 3.822 -0.597", "H 0.593 3.852 0.285", "H 2.438 -0.791 1.601", "H -0.225 0.352 1.921", "H 1.072 -1.018 -1.486", "H -2.486 -3.042 0.580", "H -1.763 -1.735 1.170", "H 2.706 2.210 -0.698", "H 0.791 -1.401 0.062", "H -1.062 -1.346 3.143", "H 0.203 -1.620 1.875", "H 1.315 -2.902 1.337", "H 2.719 0.894 0.159", "H -0.894 0.693 -2.721"]}, "run_times": ["search by a learned potential (OrbMol-v2) plus a model of solvation (34 atoms): 1,271 s on 32 vCPUs (AMD EPYC).", "convergence of saddles, with the descents to their ends, by B3LYP-D4 in C-PCM water, in PySCF, 13 runs (34 atoms): 684 to 2,714 s each on 16 vCPUs (AMD EPYC, Intel Xeon).", "relaxation of the lowest candidates by B3LYP-D4 in C-PCM water, in PySCF, 6 runs (34 atoms): 338 to 1,200 s each on 16 vCPUs (AMD EPYC, Intel Xeon).", "search by a learned potential (OrbMol-v2) plus a model of solvation, 8 runs (11 to 34 atoms): 84 to 3,676 s each on 16 vCPUs (AMD EPYC, Intel Xeon).", "vibrations by B3LYP-D4 in C-PCM water, in PySCF, 9 runs (34 atoms): 1,152 to 2,467 s each on 32 vCPUs (AMD EPYC, Intel Xeon).", "def2-TZVPD single points in PySCF, in four functionals in SMD water, and in ωB97M-V also in C-PCM and a vacuum, 15 runs (34 atoms): 976 to 1,535 s each on 8 vCPUs (AMD EPYC).", "relaxation of the lowest candidates by B3LYP-D4 in C-PCM water, in PySCF (19 atoms): 254 s on 8 vCPUs (AMD EPYC).", "vibrations by B3LYP-D4 in C-PCM water, in PySCF (19 atoms): 961 s on 16 vCPUs (AMD EPYC).", "relaxation of the lowest candidates by B3LYP-D4 in C-PCM water, in PySCF, 8 runs (2 to 15 atoms): 12 to 272 s each on 4 vCPUs (AMD EPYC, Intel Xeon).", "vibrations by B3LYP-D4 in C-PCM water, in PySCF, 4 runs (2 to 15 atoms): 7 to 311 s each on 4 vCPUs (AMD EPYC).", "search by a learned potential (OrbMol-v2) plus a model of solvation, 2 runs (2 to 10 atoms): 11 to 288 s each on 4 vCPUs (AMD EPYC).", "def2-TZVPD single points in PySCF, in four functionals in SMD water, and in ωB97M-V also in C-PCM and a vacuum, 5 runs (2 to 19 atoms): 11 to 429 s each on 4 vCPUs (AMD EPYC)."]}